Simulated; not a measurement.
{"formula": "Ce15B8N25", "space_group": "R-3c", "property": "relaxed structure and ground state", "method": {"name": "PBE+D3", "program": "dft", "in_general": "The crystal is relaxed with density functional theory in a plane-wave PAW code, using PBE+D3, with spin. That is PBE, a GGA functional, with the D3(BJ) correction for dispersion forces. DFT starts from a learned potential's guess (PET-MAD or PET-OMat) where that lies near the starting structure, and from the starting structure too where the guess goes far. A few collinear magnetic orders are tried wherever a moment survives, and the relaxation keeps the starting symmetry unless such an order lowers it. All this is at 0 K, for perfectly ordered crystals, without zero-point energy, spin–orbit coupling or a Hubbard U."}, "notes": ["Ce's 4f electrons are in the valence. Functionals often place such levels poorly, and we haven't tested PBE+D3 on them."], "values": {"volume_Å3_per_atom": 12.23, "density_g_per_cm3": 7.18, "formation_energy_eV_per_atom": -1.464, "band_gap_eV": 0.0, "magnetic_order": "ferromagnetic", "net_spin_moment_μB_per_formula_unit": 0.82, "largest_atomic_spin_moment_μB": 0.09}, "structure": {"cell": {"a": 14.007, "c": 20.723}, "sites": [["Ce", "18e", 0.1489, 0, 0.25], ["Ce", "36f", 0.0021, 0.2632, 0.8384], ["Ce", "36f", 0.0184, 0.1603, 0.0709], ["B", "12c", 0, 0, 0.1645], ["B", "36f", 0.026, 0.4646, 0.6265], ["N", "6b", 0, 0, 0], ["N", "36f", -0.0015, 0.2041, 0.9562], ["N", "36f", 0.0064, 0.48, 0.4225], ["N", "36f", 0.0202, 0.1121, 0.8352], ["N", "36f", 0.0488, 0.4595, 0.8197]], "relaxed_in": "PBE+D3", "starting_structure": "a measured one from the Crystallography Open Database", "before_relaxation": {"space_group": "R-3c", "cell": {"a": 14.5, "c": 21.155}, "sites": [["Ce", "18e", 0.1494, 0, 0.25], ["Ce", "36f", 0.0018, 0.2597, 0.8373], ["Ce", "36f", 0.0161, 0.158, 0.0719], ["B", "12c", 0, 0, 0.165], ["B", "36f", 0.029, 0.469, 0.626], ["N", "6b", 0, 0, 0], ["N", "36f", 0.003, 0.207, 0.957], ["N", "36f", 0.0077, 0.4833, 0.4203], ["N", "36f", 0.0147, 0.1063, 0.8333], ["N", "36f", 0.044, 0.453, 0.821]]}}, "measured": ["The calculation began from the structure of COD 1511691 (Gaude et al., Journal of Solid State Chemistry, 1985, doi:10.1016/0022-4596(85)90311-1)."], "notes_on_the_results": {"notes": ["Relaxed Ce₁₅B₈N₂₅: space group R-3c, 96 atoms in the primitive cell, 12.23 Å³ per atom, 7.18 g/cm³", "Neighbours: Ce1 has 8 N at 2.39 to 2.73 Å, 4 B (2 at 2.73 and 2 at 2.74 Å) and 10 Ce at 3.57 to 3.72 Å. Ce2 has 8 N at 2.25 to 2.79 Å, 5 B (3 at 2.77 to 2.96 and 2 at 3.67 to 3.87 Å) and 9 Ce at 3.53 to 3.89 Å. Ce3 has 9 N at 2.27 to 2.94 Å, 5 B (3 at 2.86 to 2.92 and 2 at 3.72 to 3.84 Å) and 9 Ce at 3.53 to 3.89 Å. B1 has 3 N at 1.45 Å. B2 has 3 N (1 at 1.46, 1 at 1.47 and 1 at 1.48 Å) and 4 Ce at 2.73 to 2.86 Å. N1 has 6 Ce at 2.59 Å. N2, N3, N4 and N5 have 1 B at 1.45 to 1.48 Å and 5 Ce at 2.25 to 2.94 Å.", "Formation energy: −1.464 eV per atom, from fcc Ce (space group Fm-3m), α-rhombohedral B (space group R-3m) and N₂ molecules.", "Magnetism: undecided, since no order with opposed spins was tried. The results here are for parallel spins, which make it ferromagnetic, with a net moment of 0.82 μB per formula unit (μ₀M = 0.016 T). The pairs that N bridges at over 140° are Ce–N–Ce at 5.11 to 5.39 Å (153 to 180°). The moments within atomic spheres, whose radii are about 0.4 of each atom's shortest bond and so grow with it, are Ce1 0.09, Ce3 0.06 μB. DFT often gives a metal weak moments that the real one lacks, so these may not be real.", "This is the lowest state found from two collinear starts. On the structure relaxed from parallel spins, rougher runs with fewer k-points give the states these energies in meV per magnetic atom: parallel, 0; no moments, +0.3. With the full k-points, and relaxed only where that promised a gain, the best other state lies 0.3 meV per magnetic atom higher. The atoms that count as magnetic here are 3/5 of the Ce.", "Band gap (PBE+D3): none, or under 0.05 eV, as the valence and conduction bands touch or nearly do. The density of states at the Fermi level, averaged over about 0.1 eV, is 0.84 per eV per atom. Its spin polarisation is 20%, in favour of the majority spin."]}, "run_times": {"this_calculation": ["The learned potential PET-MAD, first guess at the structure, which DFT may not use (96 atoms): 20 s on 4 vCPUs (AMD EPYC).", "PBE+D3 single point, 5 runs (96 atoms): from 65 s (108 k-points) to 16 min (108 k-points, spin-polarised) on 16 vCPUs, summing to 32 min.", "PBE+D3 relaxation, 2 runs (96 atoms, 50 k-points, spin-polarised, 8 steps): 43 to 82 min each on 16 vCPUs (Intel Xeon).", "PBE+D3 single point with band energies (96 atoms, 108 k-points, bands at 43 k-points, spin-polarised): 16 min on 16 vCPUs (AMD EPYC).", "s-dftd3, D3 dispersion energies at several volumes (96 atoms): 2 s on 4 vCPUs (AMD EPYC).", "Together these used 46 vCPU-hours."]}}